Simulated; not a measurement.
{"material": "amorphous Tm₂O₃ on InP", "family": "amorphous insulators on silicon, germanium and other cubic channels", "design": {"channel": "InP", "host": "Tm", "guest": null, "share": 0.4, "nitrogen": 0}, "what": "one periodic stack of amorphous Tm₂O₃ and InP(001), with two interfaces", "formula": "In48Tm54O93P40", "method": "A stack is periodic, with two abrupt interfaces on InP(001), and has no native oxide, interlayer, hydrogen or fixed charge. Both of the channel's faces end in In. The insulator has just enough extra anions to take the electrons of the faces' cut bonds. The insulator was melted and quenched between the faces by the learned potential PET-MAD, with every mass set to 25 u, under restraints that keep the channel whole, its back bonds free of anions, the anions apart and the film unpolarised. Then r²SCAN relaxed it for up to about eight steps at one k-point, with the channel's inner planes held, and lined up the two sides by the potentials at their atoms. The insulator's edges are medians over 6 cells of the glass alone, which PET-MAD quenched and r²SCAN relaxed. They are from PBE0 with 1/ε∞ of exact exchange, in one snapshot of PET-MAD's zero-point and 300 K vibrations. The channel's edges are HSE06's at r²SCAN's lattice, with the valence edge raised as spin–orbit coupling raises r²SCAN's. The code is our DFT code, but for the channel's lattice and spin–orbit shift and the glass's ε∞, which are VASP's.", "check_against_measurements": {"summary": "This method failed its check, against internal photoemission from one group on 12 channels and photoemission from seven groups on silicon. Between channels, a change in the insulator's conduction edge over the channel's valence edge was 0.68 eV off (root mean square), where 0.5 was allowed and predicting no change gives 0.70. A change of insulator was 0.69 eV off for electrons, against 0.64, and 0.87 for holes, against 0.92. Without silica, both were about twice as far off as predicting no change. Against internal photoemission, the conduction edges of insulators other than silica lay 0.5 eV too low on silicon, on average, and 0.5 eV too high on germanium. Barriers for holes were 0.7 eV too high on average, and Al₂O₃'s and HfO₂'s on silicon 0.9 to 2.3 eV too high. Nine of the alloy channels weren't compared, SiGe among them. The channel's gap, which the barrier for electrons subtracts, is unchecked, as are the density, the permittivity and the bonds.", "properties": {}}, "known_limit": "Where our DFT code holds a lanthanide's 4f shell in the core, it uses pslibrary's PAW files with an added f projector. That projector was set by agreement with VASP, so a repeat in VASP isn't wholly independent.", "caveats": ["The potential feels no long-range field, and it sets where the ions near the interface end up, and so the interface's dipole. Melting eight pairs again in r²SCAN moved their mean barriers by up to 0.7 eV, and the standard errors leave that out.", "A stack has a gap if r²SCAN gives it over 0.3 eV at its one k-point. The others are averaged in, and the mean is unsound if they are the majority.", "The learned potential treated Tm as Lu. DFT has Tm with its 4f shell in the core, so the edges leave out any 4f levels.", "By our own rule, a cell is partly crystallised if its cations' strongest Bragg peak is over half a perfect crystal's. Glassy ones have 0.15 to 0.4 of it, and some lie between.", "The hybrid's gaps of these glasses can miss those of real films by about 2 eV either way. Silica's is 9.9 eV against a measured 8.9 (Afanas'ev and Stesmans, 2000)."], "this_stack": {"electron_barrier_ev": 2.656, "hole_barrier_ev": 1.671, "r2scan_gap_at_one_k_point_ev": 1.743}, "mean_of_all_stacks": {"electron_barrier_ev": 2.398, "hole_barrier_ev": 1.93, "percent_with_a_gap": 100.0}, "partly_crystallised": false, "strongest_bragg_peak_of_the_cations": 0.306, "mean_atom_of_the_channel_faces": {"bonds_to_insulator_anions": 2.438, "bonds_to_insulator_cations": 0.0, "bonds_along_the_face": 0.0, "share_with_under_four_bonds": 0.0}, "largest_force_left_ev_angstrom": 0.047, "quench_ps": 13.8, "structure_from_learned_potential": {"lattice_angstrom": [[11.81, 0.0, 0.0], [0.0, 11.81, 0.0], [0.0, 0.0, 30.974]], "sites_fractional": [["In", 0.0368, 0.0339, 0.4768], ["In", 0.2434, 0.266, 0.4742], ["In", 0.0044, 0.5312, 0.489], ["In", 0.252, 0.7403, 0.4767], ["In", 0.5223, 0.0149, 0.4779], ["In", 0.7382, 0.2518, 0.47], ["In", 0.5151, 0.5062, 0.4829], ["In", 0.7607, 0.7428, 0.4818], ["P", 0.122, 0.3986, 0.4303], ["P", 0.375, 0.1267, 0.4337], ["P", 0.1292, 0.8782, 0.4314], ["P", 0.3816, 0.6238, 0.4281], ["P", 0.6146, 0.3817, 0.4271], ["P", 0.8781, 0.1243, 0.4305], ["P", 0.6323, 0.8736, 0.4321], ["P", 0.8835, 0.6304, 0.4288], ["In", 0.0041, 0.2584, 0.3833], ["In", 0.253, 0.0015, 0.3816], ["In", 0.0041, 0.7556, 0.3808], ["In", 0.2534, 0.5048, 0.3805], ["In", 0.4953, 0.2482, 0.3808], ["In", 0.7528, 0.9998, 0.3818], ["In", 0.5024, 0.7529, 0.3816], ["In", 0.7537, 0.5044, 0.3816], ["P", 0.125, 0.125, 0.3336], ["P", 0.375, 0.375, 0.3336], ["P", 0.125, 0.625, 0.3336], ["P", 0.375, 0.875, 0.3336], ["P", 0.625, 0.125, 0.3336], ["P", 0.875, 0.375, 0.3336], ["P", 0.625, 0.625, 0.3336], ["P", 0.875, 0.875, 0.3336], ["In", 0.0, 0.0, 0.286], ["In", 0.25, 0.25, 0.286], ["In", 0.0, 0.5, 0.286], ["In", 0.25, 0.75, 0.286], ["In", 0.5, 0.0, 0.286], ["In", 0.75, 0.25, 0.286], ["In", 0.5, 0.5, 0.286], ["In", 0.75, 0.75, 0.286], ["P", 0.125, 0.375, 0.2383], ["P", 0.375, 0.125, 0.2383], ["P", 0.125, 0.875, 0.2383], ["P", 0.375, 0.625, 0.2383], ["P", 0.625, 0.375, 0.2383], ["P", 0.875, 0.125, 0.2383], ["P", 0.625, 0.875, 0.2383], ["P", 0.875, 0.625, 0.2383], ["In", 0.0, 0.25, 0.1906], ["In", 0.25, 0.0, 0.1906], ["In", 0.0, 0.75, 0.1906], ["In", 0.25, 0.5, 0.1906], ["In", 0.5, 0.25, 0.1906], ["In", 0.75, 0.0, 0.1906], ["In", 0.5, 0.75, 0.1906], ["In", 0.75, 0.5, 0.1906], ["P", 0.125, 0.125, 0.143], ["P", 0.375, 0.375, 0.143], ["P", 0.125, 0.625, 0.143], ["P", 0.375, 0.875, 0.143], ["P", 0.625, 0.125, 0.143], ["P", 0.875, 0.375, 0.143], ["P", 0.625, 0.625, 0.143], ["P", 0.875, 0.875, 0.143], ["In", 0.9999, 0.0014, 0.0977], ["In", 0.2486, 0.2533, 0.0951], ["In", 0.0056, 0.4905, 0.0944], ["In", 0.2516, 0.7488, 0.0964], ["In", 0.4927, 0.0088, 0.0929], ["In", 0.7461, 0.2552, 0.0943], ["In", 0.4953, 0.5037, 0.094], ["In", 0.7444, 0.7542, 0.0968], ["P", 0.1439, 0.3876, 0.0431], ["P", 0.3669, 0.1344, 0.0429], ["P", 0.128, 0.8806, 0.0512], ["P", 0.3703, 0.6299, 0.0453], ["P", 0.6189, 0.3805, 0.0423], ["P", 0.8832, 0.1314, 0.0472], ["P", 0.6187, 0.8737, 0.0467], ["P", 0.8633, 0.6193, 0.052], ["In", 0.0538, 0.2208, 0.0085], ["In", 0.2485, 0.9887, 0.9947], ["In", 0.0035, 0.74, 0.0137], ["In", 0.2695, 0.5658, 0.9745], ["In", 0.4648, 0.2934, 0.9943], ["In", 0.7633, 0.9891, 0.0071], ["In", 0.48, 0.7648, 0.9953], ["In", 0.7222, 0.5343, 0.999], ["O", 0.1696, 0.8812, 0.9466], ["O", 0.8837, 0.633, 0.5291], ["Tm", 0.737, 0.8296, 0.7486], ["Tm", 0.4727, 0.153, 0.6517], ["Tm", 0.3765, 0.9426, 0.5737], ["O", 0.8464, 0.1386, 0.5661], ["O", 0.0877, 0.9679, 0.6608], ["Tm", 0.3833, 0.3726, 0.7915], ["O", 0.6176, 0.4823, 0.8753], ["Tm", 0.9864, 0.0439, 0.6053], ["O", 0.4394, 0.2787, 0.8501], ["O", 0.8907, 0.1468, 0.6558], ["O", 0.4309, 0.3186, 0.617], ["Tm", 0.7979, 0.7565, 0.6057], ["O", 0.9886, 0.5042, 0.8846], ["O", 0.9919, 0.288, 0.9479], ["O", 0.1959, 0.4532, 0.9289], ["O", 0.683, 0.1098, 0.9672], ["Tm", 0.1185, 0.2615, 0.8021], ["O", 0.0145, 0.8753, 0.7962], ["Tm", 0.5521, 0.8845, 0.8392], ["O", 0.7698, 0.4179, 0.8175], ["Tm", 0.8073, 0.4729, 0.8851], ["O", 0.2136, 0.9761, 0.8565], ["Tm", 0.3342, 0.3511, 0.9008], ["Tm", 0.7933, 0.5379, 0.6685], ["O", 0.0887, 0.1428, 0.7415], ["O", 0.4422, 0.2038, 0.9374], ["O", 0.2512, 0.8317, 0.6245], ["O", 0.6634, 0.4004, 0.6474], ["O", 0.938, 0.6263, 0.6264], ["O", 0.1538, 0.3438, 0.6973], ["Tm", 0.3454, 0.1023, 0.8422], ["O", 0.981, 0.1869, 0.8407], ["O", 0.4386, 0.978, 0.8843], ["O", 0.2039, 0.6095, 0.6741], ["O", 0.2894, 0.2071, 0.7872], ["Tm", 0.24, 0.2355, 0.5908], ["O", 0.4062, 0.5852, 0.5261], ["Tm", 0.2985, 0.8509, 0.9015], ["Tm", 0.7782, 0.2697, 0.6224], ["Tm", 0.3767, 0.6567, 0.8204], ["O", 0.7226, 0.93, 0.624], ["Tm", 0.989, 0.7926, 0.5381], ["O", 0.4734, 0.5342, 0.6774], ["O", 0.6329, 0.6617, 0.9613], ["Tm", 0.497, 0.5761, 0.9128], ["Tm", 0.0084, 0.4595, 0.6136], ["O", 0.8618, 0.9297, 0.717], ["Tm", 0.1917, 0.8449, 0.8058], ["O", 0.1875, 0.4069, 0.6098], ["O", 0.7003, 0.5968, 0.601], ["Tm", 0.554, 0.64, 0.7243], ["Tm", 0.9892, 0.2693, 0.7048], ["Tm", 0.1031, 0.6186, 0.7346], ["O", 0.862, 0.3863, 0.5811], ["O", 0.8977, 0.3813, 0.6618], ["O", 0.4446, 0.9781, 0.6359], ["O", 0.6898, 0.7265, 0.6845], ["O", 0.9613, 0.8398, 0.6021], ["Tm", 0.5024, 0.7372, 0.5365], ["O", 0.4915, 0.0299, 0.7999], ["O", 0.4926, 0.7613, 0.6034], ["Tm", 0.8435, 0.2484, 0.8033], ["O", 0.2748, 0.1478, 0.6502], ["O", 0.401, 0.0727, 0.7131], ["Tm", 0.9659, 0.2717, 0.5377], ["O", 0.5879, 0.4117, 0.5457], ["O", 0.4886, 0.545, 0.783], ["Tm", 0.9999, 0.9317, 0.9366], ["O", 0.6944, 0.5061, 0.7279], ["Tm", 0.5356, 0.4891, 0.6099], ["Tm", 0.6434, 0.6109, 0.8218], ["Tm", 0.1368, 0.5581, 0.8458], ["O", 0.7961, 0.1619, 0.7463], ["Tm", 0.5243, 0.0417, 0.9384], ["Tm", 0.0252, 0.4716, 0.9486], ["Tm", 0.6998, 0.0278, 0.5636], ["O", 0.6641, 0.9273, 0.9018], ["O", 0.1001, 0.1866, 0.4992], ["O", 0.3187, 0.3365, 0.5308], ["Tm", 0.8684, 0.5145, 0.7693], ["O", 0.6158, 0.1635, 0.5998], ["O", 0.2283, 0.6604, 0.7822], ["Tm", 0.2928, 0.4412, 0.6651], ["O", 0.7611, 0.291, 0.8905], ["Tm", 0.0658, 0.1748, 0.9017], ["Tm", 0.6161, 0.3121, 0.8459], ["Tm", 0.6079, 0.1304, 0.7627], ["Tm", 0.7961, 0.0145, 0.864], ["O", 0.0662, 0.1995, 0.5908], ["Tm", 0.0355, 0.9537, 0.7319], ["O", 0.3859, 0.3422, 0.7182], ["O", 0.8269, 0.4483, 0.9557], ["O", 0.3786, 0.8385, 0.8132], ["O", 0.8997, 0.8591, 0.8876], ["O", 0.2176, 0.7215, 0.8634], ["Tm", 0.0789, 0.7696, 0.6474], ["O", 0.6141, 0.195, 0.6934], ["O", 0.3674, 0.1177, 0.5623], ["O", 0.3695, 0.5136, 0.8668], ["O", 0.1302, 0.6615, 0.5175], ["O", 0.2051, 0.4195, 0.8099], ["O", 0.0649, 0.4363, 0.5419], ["Tm", 0.5741, 0.3726, 0.7097], ["O", 0.0926, 0.6234, 0.978], ["O", 0.1167, 0.0944, 0.967], ["Tm", 0.7527, 0.7781, 0.9217], ["O", 0.3508, 0.828, 0.5202], ["O", 0.0333, 0.9641, 0.5373], ["Tm", 0.5737, 0.8619, 0.6568], ["O", 0.3758, 0.6956, 0.9435], ["O", 0.5429, 0.9352, 0.5397], ["O", 0.6996, 0.1447, 0.8284], ["O", 0.4214, 0.4425, 0.9576], ["O", 0.9395, 0.5611, 0.712], ["O", 0.2158, 0.2266, 0.8731], ["O", 0.7785, 0.6564, 0.8728], ["O", 0.0036, 0.6104, 0.8024], ["O", 0.7851, 0.6749, 0.7833], ["Tm", 0.2622, 0.2007, 0.7192], ["O", 0.9667, 0.3457, 0.768], ["Tm", 0.9026, 0.7586, 0.8268], ["Tm", 0.3551, 0.6938, 0.6458], ["O", 0.2396, 0.9254, 0.7414], ["O", 0.3555, 0.548, 0.6068], ["Tm", 0.7584, 0.5002, 0.543], ["O", 0.9031, 0.0816, 0.9196], ["O", 0.4419, 0.7813, 0.698], ["O", 0.7481, 0.8925, 0.8163], ["O", 0.6193, 0.9585, 0.7195], ["O", 0.6207, 0.1494, 0.5077], ["Tm", 0.2535, 0.5005, 0.5525], ["Tm", 0.2695, 0.971, 0.6719], ["O", 0.0621, 0.7775, 0.713], ["O", 0.5714, 0.7674, 0.7768], ["O", 0.5662, 0.303, 0.7769], ["O", 0.8442, 0.3745, 0.4974], ["Tm", 0.4996, 0.2485, 0.5538], ["O", 0.637, 0.6307, 0.5058], ["O", 0.8723, 0.8526, 0.9765], ["Tm", 0.8115, 0.2335, 0.9478], ["Tm", 0.4288, 0.9135, 0.7503], ["Tm", 0.7657, 0.0577, 0.6902], ["O", 0.4118, 0.9244, 0.9716], ["O", 0.7948, 0.8401, 0.539], ["O", 0.5308, 0.7079, 0.8639]]}, "structure_after_r2scan": {"lattice_angstrom": [[11.81, 0.0, 0.0], [0.0, 11.81, 0.0], [0.0, 0.0, 30.974]], "sites_fractional": [["In", 0.039, 0.0326, 0.4755], ["In", 0.2465, 0.2628, 0.4739], ["In", 0.0046, 0.5269, 0.4906], ["In", 0.2604, 0.7294, 0.4763], ["In", 0.5199, 0.0091, 0.4795], ["In", 0.7397, 0.2459, 0.4703], ["In", 0.5154, 0.4991, 0.4842], ["In", 0.7592, 0.7421, 0.4797], ["P", 0.1237, 0.3974, 0.4307], ["P", 0.3757, 0.1224, 0.4336], ["P", 0.1317, 0.8724, 0.4319], ["P", 0.3862, 0.6176, 0.4261], ["P", 0.6156, 0.377, 0.4276], ["P", 0.8789, 0.1208, 0.4296], ["P", 0.63, 0.8724, 0.4311], ["P", 0.8848, 0.6263, 0.4299], ["In", 0.0048, 0.2583, 0.3843], ["In", 0.2517, 0.9993, 0.3822], ["In", 0.0036, 0.7541, 0.3815], ["In", 0.2524, 0.5033, 0.3803], ["In", 0.4942, 0.2462, 0.3814], ["In", 0.7512, 0.9984, 0.3819], ["In", 0.5019, 0.7525, 0.3814], ["In", 0.7524, 0.5025, 0.3825], ["P", 0.125, 0.125, 0.3336], ["P", 0.375, 0.375, 0.3336], ["P", 0.125, 0.625, 0.3336], ["P", 0.375, 0.875, 0.3336], ["P", 0.625, 0.125, 0.3336], ["P", 0.875, 0.375, 0.3336], ["P", 0.625, 0.625, 0.3336], ["P", 0.875, 0.875, 0.3336], ["In", 0.0, 0.0, 0.286], ["In", 0.25, 0.25, 0.286], ["In", 0.0, 0.5, 0.286], ["In", 0.25, 0.75, 0.286], ["In", 0.5, 0.0, 0.286], ["In", 0.75, 0.25, 0.286], ["In", 0.5, 0.5, 0.286], ["In", 0.75, 0.75, 0.286], ["P", 0.125, 0.375, 0.2383], ["P", 0.375, 0.125, 0.2383], ["P", 0.125, 0.875, 0.2383], ["P", 0.375, 0.625, 0.2383], ["P", 0.625, 0.375, 0.2383], ["P", 0.875, 0.125, 0.2383], ["P", 0.625, 0.875, 0.2383], ["P", 0.875, 0.625, 0.2383], ["In", 0.0, 0.25, 0.1906], ["In", 0.25, 0.0, 0.1906], ["In", 0.0, 0.75, 0.1906], ["In", 0.25, 0.5, 0.1906], ["In", 0.5, 0.25, 0.1906], ["In", 0.75, 0.0, 0.1906], ["In", 0.5, 0.75, 0.1906], ["In", 0.75, 0.5, 0.1906], ["P", 0.125, 0.125, 0.143], ["P", 0.375, 0.375, 0.143], ["P", 0.125, 0.625, 0.143], ["P", 0.375, 0.875, 0.143], ["P", 0.625, 0.125, 0.143], ["P", 0.875, 0.375, 0.143], ["P", 0.625, 0.625, 0.143], ["P", 0.875, 0.875, 0.143], ["In", 0.0011, 0.9998, 0.0978], ["In", 0.252, 0.2495, 0.0945], ["In", 0.0103, 0.4843, 0.0937], ["In", 0.255, 0.7447, 0.0969], ["In", 0.4964, 0.0054, 0.0925], ["In", 0.7497, 0.2512, 0.0935], ["In", 0.4972, 0.5011, 0.0937], ["In", 0.7469, 0.7511, 0.0962], ["P", 0.1471, 0.3797, 0.0414], ["P", 0.3679, 0.1266, 0.0425], ["P", 0.1262, 0.872, 0.0529], ["P", 0.3689, 0.6233, 0.0451], ["P", 0.6189, 0.3746, 0.0431], ["P", 0.8871, 0.1264, 0.0461], ["P", 0.6219, 0.8694, 0.0455], ["P", 0.864, 0.6103, 0.0531], ["In", 0.0641, 0.2052, 0.0057], ["In", 0.2516, 0.9699, 0.9966], ["In", 0.0072, 0.727, 0.0152], ["In", 0.2694, 0.564, 0.9723], ["In", 0.4659, 0.2871, 0.9946], ["In", 0.7703, 0.9812, 0.0056], ["In", 0.4823, 0.7556, 0.996], ["In", 0.7294, 0.5201, 0.9989], ["O", 0.1746, 0.8556, 0.9503], ["O", 0.8829, 0.6341, 0.5332], ["Tm", 0.738, 0.818, 0.7496], ["Tm", 0.4801, 0.141, 0.6526], ["Tm", 0.3781, 0.935, 0.5738], ["O", 0.8505, 0.1311, 0.5661], ["O", 0.0918, 0.9546, 0.661], ["Tm", 0.3875, 0.3637, 0.7913], ["O", 0.62, 0.4648, 0.8782], ["Tm", 0.9913, 0.0333, 0.6052], ["O", 0.4408, 0.2665, 0.8503], ["O", 0.8959, 0.1363, 0.6557], ["O", 0.4334, 0.3059, 0.6169], ["Tm", 0.8119, 0.7393, 0.5971], ["O", 0.9899, 0.4892, 0.8849], ["O", 0.0115, 0.2668, 0.9447], ["O", 0.1992, 0.4603, 0.9226], ["O", 0.6931, 0.1011, 0.9652], ["Tm", 0.1234, 0.2549, 0.8027], ["O", 0.0173, 0.8673, 0.7977], ["Tm", 0.5571, 0.8754, 0.8412], ["O", 0.7689, 0.4114, 0.8183], ["Tm", 0.8105, 0.4601, 0.8863], ["O", 0.2021, 0.9849, 0.8675], ["Tm", 0.3378, 0.345, 0.9004], ["Tm", 0.7944, 0.5341, 0.6708], ["O", 0.0928, 0.1336, 0.7417], ["O", 0.4493, 0.1986, 0.9373], ["O", 0.2559, 0.8214, 0.6227], ["O", 0.6658, 0.3938, 0.6485], ["O", 0.94, 0.6182, 0.6278], ["O", 0.1551, 0.3304, 0.6953], ["Tm", 0.3521, 0.096, 0.8425], ["O", 0.9895, 0.1666, 0.8398], ["O", 0.4419, 0.9738, 0.8857], ["O", 0.2031, 0.5979, 0.672], ["O", 0.2932, 0.1976, 0.7871], ["Tm", 0.2462, 0.2245, 0.5915], ["O", 0.4002, 0.5842, 0.5228], ["Tm", 0.3019, 0.8433, 0.9026], ["Tm", 0.7807, 0.2618, 0.6236], ["Tm", 0.3845, 0.651, 0.8206], ["O", 0.7312, 0.9098, 0.6202], ["Tm", 0.9992, 0.7938, 0.5323], ["O", 0.473, 0.5251, 0.6775], ["O", 0.6378, 0.6466, 0.9621], ["Tm", 0.5023, 0.5663, 0.9139], ["Tm", 0.0123, 0.4501, 0.6167], ["O", 0.8647, 0.9183, 0.7191], ["Tm", 0.1928, 0.8307, 0.8061], ["O", 0.1916, 0.3954, 0.6088], ["O", 0.7038, 0.5869, 0.6005], ["Tm", 0.5521, 0.6307, 0.7253], ["Tm", 0.9882, 0.258, 0.7065], ["Tm", 0.1099, 0.6088, 0.7355], ["O", 0.8654, 0.3781, 0.5817], ["O", 0.8982, 0.3713, 0.6628], ["O", 0.4537, 0.967, 0.6346], ["O", 0.6893, 0.7134, 0.6887], ["O", 0.9738, 0.829, 0.5973], ["Tm", 0.5065, 0.7308, 0.5366], ["O", 0.4956, 0.0204, 0.8007], ["O", 0.4981, 0.7458, 0.6035], ["Tm", 0.849, 0.2373, 0.8065], ["O", 0.2806, 0.1308, 0.6493], ["O", 0.4069, 0.0601, 0.7132], ["Tm", 0.9686, 0.264, 0.5384], ["O", 0.5876, 0.4081, 0.5446], ["O", 0.4915, 0.5316, 0.7834], ["Tm", 0.0051, 0.9121, 0.9387], ["O", 0.6967, 0.4976, 0.7298], ["Tm", 0.54, 0.4826, 0.6109], ["Tm", 0.6489, 0.5921, 0.8221], ["Tm", 0.145, 0.5438, 0.8509], ["O", 0.8057, 0.1542, 0.7471], ["Tm", 0.5291, 0.0331, 0.9399], ["Tm", 0.0315, 0.4509, 0.9482], ["Tm", 0.7063, 0.0167, 0.5629], ["O", 0.6668, 0.9173, 0.9031], ["O", 0.0985, 0.1875, 0.4953], ["O", 0.324, 0.33, 0.5296], ["Tm", 0.876, 0.5044, 0.7713], ["O", 0.6206, 0.1533, 0.5997], ["O", 0.2405, 0.6633, 0.7799], ["Tm", 0.2961, 0.4295, 0.6648], ["O", 0.7766, 0.2743, 0.8872], ["Tm", 0.0895, 0.1306, 0.8962], ["Tm", 0.6191, 0.2965, 0.8471], ["Tm", 0.612, 0.1187, 0.7634], ["Tm", 0.8018, 0.0015, 0.8649], ["O", 0.0727, 0.1869, 0.5889], ["Tm", 0.0396, 0.944, 0.7327], ["O", 0.3894, 0.3306, 0.7182], ["O", 0.8342, 0.4273, 0.9567], ["O", 0.376, 0.8381, 0.8193], ["O", 0.9024, 0.8429, 0.889], ["O", 0.2185, 0.7134, 0.8641], ["Tm", 0.0818, 0.7593, 0.6471], ["O", 0.6229, 0.1862, 0.6938], ["O", 0.3716, 0.1089, 0.5594], ["O", 0.3753, 0.506, 0.8662], ["O", 0.1321, 0.6558, 0.515], ["O", 0.2102, 0.4154, 0.808], ["O", 0.0662, 0.4326, 0.5424], ["Tm", 0.5786, 0.3634, 0.7112], ["O", 0.0909, 0.6082, 0.9791], ["O", 0.1231, 0.0718, 0.9676], ["Tm", 0.754, 0.7653, 0.9224], ["O", 0.3558, 0.8248, 0.518], ["O", 0.0416, 0.9662, 0.5362], ["Tm", 0.5832, 0.8471, 0.6559], ["O", 0.3808, 0.6892, 0.9431], ["O", 0.5468, 0.9252, 0.5394], ["O", 0.7023, 0.13, 0.8282], ["O", 0.4174, 0.4351, 0.9587], ["O", 0.9444, 0.5499, 0.7132], ["O", 0.2186, 0.2274, 0.8711], ["O", 0.7822, 0.6421, 0.874], ["O", 0.0133, 0.6023, 0.8038], ["O", 0.7879, 0.664, 0.7851], ["Tm", 0.2648, 0.1877, 0.719], ["O", 0.971, 0.3359, 0.7706], ["Tm", 0.9069, 0.7462, 0.8282], ["Tm", 0.358, 0.6824, 0.6454], ["O", 0.2423, 0.9176, 0.7433], ["O", 0.3599, 0.5365, 0.6055], ["Tm", 0.7618, 0.4924, 0.5429], ["O", 0.9127, 0.062, 0.9197], ["O", 0.4431, 0.7747, 0.6972], ["O", 0.7498, 0.879, 0.8181], ["O", 0.6245, 0.948, 0.7192], ["O", 0.6238, 0.1415, 0.5071], ["Tm", 0.2546, 0.4914, 0.5521], ["Tm", 0.2765, 0.9558, 0.6723], ["O", 0.0687, 0.7676, 0.7134], ["O", 0.5644, 0.7586, 0.7784], ["O", 0.5703, 0.2914, 0.7782], ["O", 0.8461, 0.3687, 0.4971], ["Tm", 0.5045, 0.2397, 0.5543], ["O", 0.6398, 0.6258, 0.5051], ["O", 0.8736, 0.8378, 0.9776], ["Tm", 0.83, 0.2176, 0.9453], ["Tm", 0.4313, 0.903, 0.7518], ["Tm", 0.7726, 0.0487, 0.6919], ["O", 0.4144, 0.9147, 0.972], ["O", 0.806, 0.8451, 0.5327], ["O", 0.5386, 0.6962, 0.8649]]}, "definitions": "The barrier for holes is the channel's valence edge less the insulator's, and that for electrons is the insulator's conduction edge less the channel's. By our own rule, the glass's valence edge passes over one filled level for every 20 anions, which in oxides usually puts it 0.2 to 0.7 eV under the highest, and with nitrogen can put it further. Its conduction edge passes over up to as many empty levels that are spread over fewer than ten atoms.", "run_times": ["r²SCAN and HSE06 on the channel's crystal in our DFT code (8 atoms): 28 s on 16 vCPUs (AMD EPYC).", "melt, quench and vibrations of the glass with PET-MAD, 6 runs (100 atoms): 1,040 to 2,305 s each on 4 vCPUs (AMD EPYC, Intel Xeon).", "r²SCAN relaxation of the glass in our DFT code, 6 runs (100 atoms): 101 to 878 s each on 16 vCPUs (AMD EPYC, Intel Xeon).", "levels of the glass in our DFT code, once with HSE06 and twice with dielectric-dependent PBE0, 6 runs (100 atoms): 205 to 472 s each on 16 vCPUs (AMD EPYC, Intel Xeon).", "melt and quench of the insulator on the channel with PET-MAD, 10 runs (235 atoms): 949 to 1,345 s each on 16 vCPUs (AMD EPYC, Intel Xeon).", "r²SCAN relaxation of the stack in our DFT code, 10 runs (235 atoms): 316 to 780 s each on 16 vCPUs (AMD EPYC, Intel Xeon)."]}